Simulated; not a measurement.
{"formula": "Sb", "space_group": "R-3m", "property": "relaxed structure and ground state", "method": {"name": "PBEsol", "program": "dft", "in_general": "The crystal is relaxed with density functional theory in a plane-wave PAW code, using PBEsol, a GGA functional, with spin. DFT starts from a learned potential's guess (PET-MAD or PET-OMat) where that lies near the starting structure, and from the starting structure too where the guess goes far. A few collinear magnetic orders are tried wherever a moment survives, and the relaxation keeps the starting symmetry unless such an order lowers it. All this is at 0 K, for perfectly ordered crystals, without zero-point energy, spin–orbit coupling, a Hubbard U or long-range dispersion forces."}, "structure": {"cell": {"a": 4.321, "c": 11.055}, "sites": [["Sb", "6c", 0, 0, 0.2359]], "relaxed_in": "PBEsol", "starting_structure": "a measured one from the Crystallography Open Database", "before_relaxation": {"space_group": "R-3m", "cell": {"a": 4.308, "c": 11.274}, "sites": [["Sb", "6c", 0, 0, 0.2335]]}}, "values": {"volume_Å3_per_atom": 29.79, "density_g_per_cm3": 6.79, "formation_energy_eV_per_atom": 0.0, "band_gap_eV": 0.0, "magnetic_order": "none"}, "measured": ["Measured at 299 K: a = 4.308 Å and c = 11.274 Å (Schiferl and Barrett, Journal of Applied Crystallography, 1969; COD 9009655). The relaxed volume is 1.4% smaller. In the measured cell, the relaxed fractional coordinates put every atom within 0.03 Å of its measured place."], "notes_on_the_results": {"notes": ["Relaxed Sb: space group R-3m, 2 atoms in the primitive cell, 29.79 Å³ per atom, 6.79 g/cm³", "Neighbours: Sb has 6 Sb (3 at 2.93 and 3 at 3.30 Å) [octahedron, uneven bonds, angles 82 to 95°].", "Formation energy: 0.000 eV per atom, from rhombohedral Sb (space group R-3m).", "Magnetism: no moments survive from a start with parallel spins.", "Band gap (PBEsol): none, as the valence and conduction bands overlap, by at least 0.35 eV. The density of states at the Fermi level, averaged over about 0.1 eV, is 0.11 per eV per atom."]}, "run_times": {"this_calculation": ["PBEsol single point (2 atoms, 162 k-points, spin-polarised): 3 s on 4 vCPUs (Intel Xeon).", "PBEsol relaxation, 4 runs (2 atoms): from 6 s (7×7×7 k-mesh, 5 steps) to 31 s (15×15×15 k-mesh, 6 steps) on 4 vCPUs (Intel Xeon), summing to 60 s.", "PBEsol single point with band energies, 4 runs (2 atoms, 9×9×9 k-mesh): from 2 s (bands at 57 k-points) to 14 s (bands at 1,315 k-points) on 4 vCPUs (Intel Xeon), summing to 24 s.", "Together these used 5.8 vCPU-minutes."]}}